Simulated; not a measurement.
{"property": "core-level binding energies and their shifts (XPS)", "surface": "amorphous SiO₂ with 4.1 OH per nm²", "species": "Zr(NEtMe)4 (tetrakis(ethylmethylamido)zirconium), after a reaction on the surface. It has become C12H34N4Zr (with H2 from the slab, bonded to the surface's O). Within the slab 2 O–H bonds opened.", "structure_from": "r²SCAN+rVV10 in our DFT code relaxed it, after a search with a learned potential. That search was for the whole adsorbate and met this product on the way, so other products may lie lower, and the barrier to it wasn't calculated. In that functional it lies at -3.41 eV from the clean slab and the free adsorbate.", "series": ["Core levels of the products of the adsorption of compounds of Zr on amorphous SiO₂ with 4.1 OH per nm², changing the ligands", "Core levels of the products of the adsorption of Zr(NEtMe)4 on hydroxylated amorphous oxides, changing the oxide", "Core levels of the products of the adsorption of Zr(NEtMe)4 on hydroxylated SiO₂, changing its form and face", "Core levels of the products of the adsorption of Zr(NEtMe)4 on the metals, nitrides and oxides that meet in selective deposition, changing the surface", "Core levels of the products of the adsorption of Zr(NEtMe)4 on amorphous SiO₂, changing how the surface is ended"], "slab": "The slab was cut from a glass that the learned potential PET-MAD-S 1.6 quenched from the melt, and that r²SCAN+rVV10 relaxed to zero stress. Its lower part is held, and the cut bonds there are capped with H or OH. That potential chose which silanols to condense, and annealed the top, and r²SCAN+rVV10 then chose among several forms. Here its cell has 60 O, 29 Si, 44 H, Zr, 12 C and 4 N in all, on 1.45 nm², which makes 0.69 of the added species per nm². This is one patch of 1.5 nm² of one glass, whose sites differ from each other and from other patches'. It has strained small rings, and hollows about 5 Å deep. The clean face is metastable, as a rearranged form of a slab of 101 atoms lies about 1.6 eV lower in r²SCAN+rVV10.", "definition": "A binding energy is the energy that takes one electron out of that atom's core shell, with the other electrons relaxed and the nuclei held, as in the main line of an X-ray photoelectron spectrum (XPS). It counts from the clean face's vacuum level, with the substrate's own lines held where they are on the clean face, as spectra are aligned in practice. A measured spectrum counts from the sample's Fermi level, and so lies several eV lower, so it's the distances between the lines here, the substrate's included, that compare with one. A shift is this line less the other, so that a positive one is a higher binding energy. Its initial-state part is the change in the depth of the shell's Kohn–Sham level without a hole, and its final-state part is the rest, which is negative where the hole is better screened. Satellites, multiplets and vibrations are left out.", "method": "Plane-wave PAW DFT in VASP 6.6.1, in r²SCAN, HSE06 and PBEsol, all on that one structure, with a cutoff of 450 eV, real-space projectors, Gaussian smearing of 0.05 eV, the Γ point, and the Coulomb kernel cut off across the vacuum. The PAW files are O, Si_GW, H, Zr_sv, C and N_GW. Each energy is the difference of two self-consistent total energies, with and without the hole (ΔSCF). The hole is spherical and has no spin, and the rest of the core is frozen. The runs have no spin. The electron leaves the slab. Our own classical correction turns the thin slab, with a hole in every cell, into a thick solid with one hole. It treats the hole as a charge in a layered dielectric (after Komsa and Pasquarello, Phys. Rev. Lett. 110, 095505, 2013), whose permittivity is the slab's own answer to a field in r²SCAN. With a hole the bands' fillings are held, with few or no empty bands, so VASP's warnings of too few bands and of their order are expected. The energy is minimised until a step gains under 3 meV, or for at most 16 steps (twice, if those still gain over 30), in PBEsol from the ground state's orbitals, and then in each other functional from the last one's. That aims at the state which grows out of the ground state, though where the hole pulls an empty level down, electrons can drift into it. Charges are Bader's, from critic2, and count the hole's own. They're only a rough guide to a shift, since a hole makes its atom's basin swell, and the border between two atoms of one element moves easily. So a species' gain of Bader electrons overstates what the hole draws from the slab, most of all where its atom is bonded to the surface. A bond here is a distance within about 0.4 Å of the sum of two covalent radii.", "scale": "The calculation gives only differences, so each functional is made to match one measured line of each element, which no shift depends on: Zr 3d5/2 at 178.8 eV from the Fermi level in zirconium (as given by the X-Ray Data Booklet), with HSE06 made to match r²SCAN on ZrCl4 gas instead; N 1s at 405.52 eV in NH3 gas (as given by Jana and Herbert, 2023); C 1s at 290.84 eV in CH4 gas (as given by Wang and Chong, 2025); O 1s at 539.9 eV in H2O gas (as given by Ozaki et al., 2016); Si 2p3/2 at 107.1 eV in SiH4 gas (our estimate from the 107.3 eV that Ozaki et al., 2016 give for Si 2p, which we take for the doublet's centre). ", "known_errors": "Our lab check was on OH, water and small molecules on oxides, half of them on TiO₂. r²SCAN missed 14 measured shifts between two lines of one element in one sample by 0.30 eV on average, or 11% of their mean size (HSE06 by 0.31 eV and PBEsol by 0.29 eV), and by 1.1 at most, and had the right sign in 14 of the 14 of 0.2 eV or more. It missed 4 distances between lines of unlike elements by 0.34 eV on average, or 0.16% (HSE06 by 0.26 eV and PBEsol by 0.53 eV), and by 0.5 at most. That met our own marks. It had no case like this one, with such a species on this sort of substrate, so these values' errors may be larger. A transition metal's own line in a compound is less sure: r²SCAN missed 6 measured shifts of Ti, Cr, Fe and Co between gases by 0.45 eV on average, or 18% (HSE06 by 0.30 eV). The scale of Zr is set in a metallic crystal, and carries over to other materials less well. On such scales r²SCAN's binding energies of gases were off from measurements by -0.1 to +0.1 eV for Sn, -1.2 to -0.3 eV for Ti, -1.1 to -0.3 eV for Cr, +0.3 to +0.4 eV for Fe and +0.2 to +0.9 eV for Co (at most 0.3%), and no other element was tested. A distance between such a line and another element's has that error too, and shifts between like compounds should be surer. On the molecules by which we chose the PAW files, r²SCAN's shifts differed on average from those of all-electron PySCF, whose whole core relaxes, by 0.05 eV for Zr (2%; 4 molecules; 0.05 eV in the final-state part alone), 0.04 eV for N (1%; 8 molecules; 0.02 eV in the final-state part alone), 0.05 eV for C (1%; 10 molecules; 0.03 eV in the final-state part alone), 0.03 eV for O (2%; 8 molecules; 0.05 eV in the final-state part alone) and 0.18 eV for Si (7%; 6 molecules; 0.11 eV in the final-state part alone). In tests on a few insulators and semiconductors, a line moved by 0.03 eV on average and 0.16 at most with the holes twice as far apart, at the same coverage (21 holes, in PBEsol); by 0.03 eV on average and 0.10 at most with a thicker slab (9 holes, in PBEsol); by 0.01 eV on average and 0.08 at most with a finer k-mesh (15 holes, in PBEsol); by 0.03 eV on average and 0.13 at most with a cutoff of 600 eV and exact projectors (9 holes, in r²SCAN). Between our thin slabs of one compound, the distance of the substrate's own lines from each other varies by up to about 0.4 eV (0.7 in SrTiO₃). No shift of a surface species from a free molecule was checked against measurements, and such a one also has the error of the face's vacuum level. The lines are for this coverage, and include the field of the species in the other cells. In three PBEsol tests outside metals, a quarter of the coverage moved a line by 0.14 to 0.37 eV, or 14 to 27% of the species' change to the vacuum level. A line also depends on its structure: bonds 0.02 Å shorter moved one molecule's Hf 4f by 0.22 eV.", "substrate": {"about": "Its own lines are of a hole on one atom near the clean slab's middle, which is only 5 Å under its outermost atoms, moved by their initial-state shifts to the mean of that element's atoms there.", "binding_energy_eV": {"Si 2p3/2": {"r²SCAN": 108.86, "HSE06": 108.91, "PBEsol": 108.59}, "O 1s": {"r²SCAN": 538.2, "HSE06": 538.17, "PBEsol": 538.16}}, "standard_deviation_of_those_atoms'_levels_in_r²SCAN_eV": {"Si": 0.18, "O": 0.16}, "electronic_permittivity_in_the_slab's_middle_in_r²SCAN": 2.3, "change_of_the_vacuum_level_from_the_clean_face's_in_r²SCAN_eV": -1.48}, "lines": [{"line": "Zr 3d5/2", "atom": "Zr1", "which_is": "Zr in C12H34N4Zr, bonded to 4 N, and to O of the surface", "atoms_like_it_with_itself": 1, "bond_lengths_ang": {"N": [2.03, 2.04, 2.36, 2.43], "surface O": [1.98]}, "height_over_the_clean_face's_outermost_heavy_atom_ang": 1.5, "binding_energy_eV": {"r²SCAN": 187.03, "HSE06": 187.06, "PBEsol": 186.66}, "shifts": [{"from": "free Zr(NEtMe)4's Zr bonded to 4 N", "eV": {"r²SCAN": 1.88, "HSE06": 1.9, "PBEsol": 1.79}, "initial-state_part_in_r²SCAN_eV": 2.27, "final-state_part_in_r²SCAN_eV": -0.39}], "in_r²SCAN": {"bader_charge_without_and_with_the_hole_e": [2.44, 2.39], "species'_gain_of_bader_electrons_with_the_hole": 0.2, "correction_for_the_hole's_images_already_included_eV": 2.54}}, {"line": "N 1s", "atom": "N2", "which_is": "N in C12H34N4Zr, bonded to H, 2 C and Zr", "atoms_like_it_with_itself": 1, "bond_lengths_ang": {"H": [1.05], "C": [1.48, 1.49], "Zr": [2.36]}, "hydrogen_bonds": ["donated to O, 1.70 Å from the H"], "height_over_the_clean_face's_outermost_heavy_atom_ang": 1.0, "binding_energy_eV": {"r²SCAN": 405.12, "HSE06": 405.22, "PBEsol": 405.15}, "shifts": [{"from": "free Zr(NEtMe)4's N bonded to 2 C and Zr", "eV": {"r²SCAN": 2.47, "HSE06": 2.55, "PBEsol": 2.32}, "initial-state_part_in_r²SCAN_eV": 2.51, "final-state_part_in_r²SCAN_eV": -0.04}], "in_r²SCAN": {"bader_charge_without_and_with_the_hole_e": [-1.24, -1.21], "species'_gain_of_bader_electrons_with_the_hole": 0.1, "correction_for_the_hole's_images_already_included_eV": 2.49}}, {"line": "N 1s", "atom": "N3", "which_is": "N in C12H34N4Zr, bonded to H, 2 C and Zr", "atoms_like_it_with_itself": 1, "bond_lengths_ang": {"H": [1.02], "C": [1.47, 1.49], "Zr": [2.43]}, "height_over_the_clean_face's_outermost_heavy_atom_ang": 1.8, "binding_energy_eV": {"r²SCAN": 406.04, "HSE06": 406.16, "PBEsol": 406.03}, "shifts": [{"from": "free Zr(NEtMe)4's N bonded to 2 C and Zr", "eV": {"r²SCAN": 3.39, "HSE06": 3.49, "PBEsol": 3.2}, "initial-state_part_in_r²SCAN_eV": 3.21, "final-state_part_in_r²SCAN_eV": 0.18}], "in_r²SCAN": {"bader_charge_without_and_with_the_hole_e": [-1.17, -1.16], "species'_gain_of_bader_electrons_with_the_hole": 0.06, "correction_for_the_hole's_images_already_included_eV": 2.54}}, {"line": "C 1s", "atom": "C4", "which_is": "C in C12H34N4Zr, bonded to 2 H, N and C", "atoms_like_it_with_itself": 4, "bond_lengths_ang": {"H": [1.1, 1.1], "N": [1.46], "C": [1.53]}, "height_over_the_clean_face's_outermost_heavy_atom_ang": 1.1, "binding_energy_eV": {"r²SCAN": 291.47, "HSE06": 291.52, "PBEsol": 291.43}, "shifts": [{"from": "free Zr(NEtMe)4's C bonded to 2 H, N and C", "eV": {"r²SCAN": 0.69, "HSE06": 0.7, "PBEsol": 0.64}, "initial-state_part_in_r²SCAN_eV": 1.39, "final-state_part_in_r²SCAN_eV": -0.7}], "in_r²SCAN": {"bader_charge_without_and_with_the_hole_e": [0.41, -0.75], "species'_gain_of_bader_electrons_with_the_hole": 0.07, "range_of_the_like_atoms'_initial-state_shifts_from_this_one_eV": [-0.12, 0.32], "correction_for_the_hole's_images_already_included_eV": 2.5}}, {"line": "N 1s", "atom": "N5", "which_is": "N in C12H34N4Zr, bonded to 2 C and Zr", "atoms_like_it_with_itself": 2, "bond_lengths_ang": {"C": [1.45, 1.46], "Zr": [2.03]}, "height_over_the_clean_face's_outermost_heavy_atom_ang": 2.0, "binding_energy_eV": {"r²SCAN": 403.81, "HSE06": 403.85, "PBEsol": 403.94}, "shifts": [{"from": "free Zr(NEtMe)4's N bonded to 2 C and Zr", "eV": {"r²SCAN": 1.16, "HSE06": 1.17, "PBEsol": 1.11}, "initial-state_part_in_r²SCAN_eV": 1.72, "final-state_part_in_r²SCAN_eV": -0.56}], "in_r²SCAN": {"bader_charge_without_and_with_the_hole_e": [-1.29, -1.21], "species'_gain_of_bader_electrons_with_the_hole": 0.11, "range_of_the_like_atoms'_initial-state_shifts_from_this_one_eV": [0.0, 0.05], "correction_for_the_hole's_images_already_included_eV": 2.55}}, {"line": "C 1s", "atom": "C6", "which_is": "C in C12H34N4Zr, bonded to 3 H and N", "atoms_like_it_with_itself": 4, "bond_lengths_ang": {"H": [1.1, 1.1, 1.1], "N": [1.46]}, "height_over_the_clean_face's_outermost_heavy_atom_ang": 2.1, "binding_energy_eV": {"r²SCAN": 291.5, "HSE06": 291.54, "PBEsol": 291.41}, "shifts": [{"from": "free Zr(NEtMe)4's C bonded to 3 H and N (the mean of 4 such atoms, at 290.77 eV in r²SCAN, which lie from 290.72 to 290.89)", "eV": {"r²SCAN": 0.72, "HSE06": 0.74, "PBEsol": 0.67}, "initial-state_part_in_r²SCAN_eV": 1.33, "final-state_part_in_r²SCAN_eV": -0.61}], "in_r²SCAN": {"bader_charge_without_and_with_the_hole_e": [0.33, -0.81], "species'_gain_of_bader_electrons_with_the_hole": 0.08, "range_of_the_like_atoms'_initial-state_shifts_from_this_one_eV": [-0.01, 0.38], "correction_for_the_hole's_images_already_included_eV": 2.55}}, {"line": "C 1s", "atom": "C7", "which_is": "C in C12H34N4Zr, bonded to 3 H and C", "atoms_like_it_with_itself": 3, "bond_lengths_ang": {"H": [1.09, 1.09, 1.09], "C": [1.52]}, "height_over_the_clean_face's_outermost_heavy_atom_ang": 1.3, "binding_energy_eV": {"r²SCAN": 290.63, "HSE06": 290.66, "PBEsol": 290.56}, "shifts": [{"from": "free Zr(NEtMe)4's C bonded to 3 H and C", "eV": {"r²SCAN": 0.54, "HSE06": 0.56, "PBEsol": 0.47}, "initial-state_part_in_r²SCAN_eV": 1.09, "final-state_part_in_r²SCAN_eV": -0.55}], "in_r²SCAN": {"bader_charge_without_and_with_the_hole_e": [0.02, -1.1], "species'_gain_of_bader_electrons_with_the_hole": 0.05, "range_of_the_like_atoms'_initial-state_shifts_from_this_one_eV": [-0.15, 0.07], "correction_for_the_hole's_images_already_included_eV": 2.49}}, {"line": "C 1s", "atom": "C8", "which_is": "C in C12H34N4Zr, bonded to 3 H and C", "atoms_like_it_with_itself": 1, "bond_lengths_ang": {"H": [1.09, 1.09, 1.09], "C": [1.52]}, "height_over_the_clean_face's_outermost_heavy_atom_ang": 5.1, "binding_energy_eV": {"r²SCAN": 291.38, "HSE06": 291.42, "PBEsol": 291.33}, "shifts": [{"from": "free Zr(NEtMe)4's C bonded to 3 H and C", "eV": {"r²SCAN": 1.29, "HSE06": 1.32, "PBEsol": 1.24}, "initial-state_part_in_r²SCAN_eV": 1.77, "final-state_part_in_r²SCAN_eV": -0.48}], "in_r²SCAN": {"bader_charge_without_and_with_the_hole_e": [0.03, -1.12], "species'_gain_of_bader_electrons_with_the_hole": 0.09, "correction_for_the_hole's_images_already_included_eV": 2.79}}, {"line": "O 1s", "atom": "O9", "which_is": "surface O bonded to Si, and to Zr of the species", "atoms_like_it_with_itself": 1, "bond_lengths_ang": {"Si": [1.6], "species Zr": [1.98]}, "height_over_the_clean_face's_outermost_heavy_atom_ang": -0.4, "binding_energy_eV": {"r²SCAN": 536.85, "HSE06": 536.86, "PBEsol": 536.88}, "shifts": [{"from": "the substrate's own line", "eV": {"r²SCAN": -1.36, "HSE06": -1.31, "PBEsol": -1.28}, "initial-state_part_in_r²SCAN_eV": -0.53, "final-state_part_in_r²SCAN_eV": -0.83}], "in_r²SCAN": {"bader_charge_without_and_with_the_hole_e": [-1.48, -0.85], "correction_for_the_hole's_images_already_included_eV": 2.43}}, {"line": "O 1s", "atom": "O10", "which_is": "surface O bonded to Si", "atoms_like_it_with_itself": 1, "bond_lengths_ang": {"Si": [1.57]}, "hydrogen_bonds": ["accepted from O, 1.55 Å from the H", "accepted from N, 1.70 Å from the H"], "height_over_the_clean_face's_outermost_heavy_atom_ang": -0.4, "binding_energy_eV": {"r²SCAN": 535.44, "HSE06": 535.39, "PBEsol": 535.55}, "shifts": [{"from": "the substrate's own line", "eV": {"r²SCAN": -2.77, "HSE06": -2.78, "PBEsol": -2.61}, "initial-state_part_in_r²SCAN_eV": -2.25, "final-state_part_in_r²SCAN_eV": -0.52}], "in_r²SCAN": {"bader_charge_without_and_with_the_hole_e": [-1.53, -0.85], "correction_for_the_hole's_images_already_included_eV": 2.39}}], "agreement_of_the_functionals": {"shifts_whose_sign_they_agree_on": 10, "shifts_whose_sign_they_disagree_on": 0, "their_mean_span": "0.12 eV, or 8% of the shifts' mean size"}, "clean_face's_top_atoms'_binding_energies_in_r²SCAN_eV": ["O bonded to H and Si, 0.0 Å deep: 537.80", "O bonded to H and Si, 0.4 Å deep: 538.92", "O bonded to 2 Si, 2.8 Å deep: 538.15"], "structure": {"about": "In Å, with z along the outward normal. The atoms with lines are numbered, and the rest of the species and the slab's nearest atoms follow.", "cell_ang": [[12.048, 0.0, 0.0], [-0.184, 12.041, 0.0], [0.0, 0.0, 27.0]], "atoms": ["Zr1 0.00 0.00 0.00", "N2 0.70 2.21 -0.42", "N3 -0.77 -2.29 0.30", "C4 2.63 -1.53 -0.38", "N5 1.87 -0.64 0.49", "C6 -2.51 1.02 0.66", "C7 -2.63 -3.94 -0.14", "C8 -0.26 0.55 3.64", "O9 -0.60 -0.35 -1.86", "O10 -0.75 3.99 -1.85", "H -0.24 -2.84 -0.38", "H 0.04 2.70 -1.08", "C -2.21 -2.49 -0.02", "C -0.44 -2.80 1.64", "H -2.05 -4.46 -0.90", "H -2.54 -4.48 0.81", "H -3.68 -3.99 -0.45", "H -2.77 -1.96 0.76", "H -2.42 -1.97 -0.96", "H 0.59 -2.57 1.88", "H -1.09 -2.30 2.36", "H -0.60 -3.88 1.72", "C 3.09 -2.83 0.28", "C 2.64 -0.12 1.60", "H 2.24 -3.46 0.55", "H 3.68 -2.64 1.18", "H 3.71 -3.39 -0.42", "H 3.52 -0.99 -0.76", "H 2.02 -1.77 -1.26", "H 2.86 -0.88 2.36", "H 2.11 0.69 2.10", "H 3.60 0.29 1.25", "C 2.05 1.49 -2.38", "C 2.02 2.32 -1.11", "C 0.70 3.09 0.76", "H 1.20 1.73 -3.01", "H 2.03 0.42 -2.17", "H 2.96 1.70 -2.94", "H 2.80 2.01 -0.41", "H 2.19 3.38 -1.35", "H -0.29 3.09 1.22", "H 0.94 4.12 0.46", "H 1.44 2.76 1.49", "C -1.52 0.80 2.83", "N -1.33 0.61 1.41", "H -0.48 0.59 4.71", "H 0.50 1.30 3.43", "H 0.16 -0.44 3.43", "H -1.87 1.83 3.02", "H -2.33 0.14 3.19", "H -2.72 2.10 0.77", "H -3.41 0.47 0.95", "H -2.39 0.85 -0.42", "H -2.28 3.72 -1.88", "Si -0.65 5.26 -2.77", "Si -1.52 -0.51 -3.17", "O -3.29 3.80 -2.07", "O -4.58 1.61 -1.52", "O -9.56 8.23 -2.78", "O -1.09 0.60 -4.26", "O -1.29 -2.03 -3.76", "O -2.11 5.97 -2.96", "O -3.07 -0.22 -2.81", "H -4.89 6.90 -2.59", "O 1.92 3.34 -5.05", "O -0.12 4.91 -4.32", "O -4.72 9.04 -2.82", "H -4.17 2.50 -1.65", "O -7.29 9.47 -2.72", "O 0.36 6.47 -2.21", "O 2.15 0.67 -5.46", "O -4.70 6.02 -2.25", "H -3.92 9.04 -3.35", "Si 1.51 2.07 -6.01", "Si -4.46 0.65 -2.79", "Si -3.53 5.14 -2.94", "O -9.10 10.37 -4.39"]}, "run_times": ["the ground state of a slab in VASP, in PBEsol and then r²SCAN and then HSE06, with its answer to a field (150 atoms): 1,827 s on 16 vCPUs (AMD EPYC).", "a core hole of a slab in VASP, in PBEsol and then r²SCAN and then HSE06, 10 runs (150 atoms): 573 to 1,058 s each on 16 vCPUs (AMD EPYC, Intel Xeon)."]}